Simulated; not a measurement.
{"formula": "NaAsSe3", "space_group": "P2_1", "property": "relaxed structure and formation energy", "method": {"name": "r²SCAN+rVV10", "program": "dft"}, "notes": ["The hull is built from a list of measured and predicted phases of these elements, in the same method. Most of those were relaxed by a learned potential and then loosely by DFT, which in a few left the potential's cell as it was.", "A label such as Se1 counts that element's sites, in the structure's order.", "The formation energy is relative to bcc Na, grey As and trigonal Se.", "Our list of phases has no other structure of this formula, so none was compared."], "caution": "Some of these results are doubtful; see the notes after them.", "values": {"formation_energy_eV_per_atom": -0.42, "energy_above_hull_meV_per_atom": 93, "cohesive_energy_eV_per_atom": 2.88, "band_gap_eV": 0.92, "gap_is_direct": false, "least_direct_gap_eV": 0.99, "density_g_per_cm3": 4.13, "volume_Å3_per_atom": 26.91, "magnetic_order": "none", "dimensions_of_bonding": 3, "is_polar": true, "nearest_neighbours_Å": {"Se–Se": 2.36, "As–Se": 2.44, "Na–Se": 2.84}, "neighbours": {"Na": "6 Se at 2.84 to 3.49 Å [1 more Se at 3.81 Å]", "As": "3 Se at 2.44 Å [AsSe₃ trigonal pyramid]", "Se1": "1 Se at 2.36 Å and 3 Na (1 at 2.84, 1 at 2.87 and 1 at 3.00 Å)", "Se2": "2 As at 2.44 Å (101° apart) and 1 Na at 3.49 Å", "Se3": "1 Se at 2.36 Å, 1 As at 2.44 Å (Se–Se–As 107°) and 2 Na at 3.07 and 3.28 Å"}, "shortest_distances_of_other_pairs_Å": {"Na–As": 3.86}, "lowest_mixture_of_other_formulas": [{"formula": "NaAsSe2", "space_group": "Cc", "share_of_atoms": 0.8, "formation_energy_eV_per_atom": -0.642, "structure_is_by_analogy": true}, {"formula": "Se", "share_of_atoms": 0.2}], "energy_above_that_mixture_meV_per_atom": 93}, "structure": {"cell": {"a": 5.392, "b": 5.707, "c": 8.755, "beta": 92.6}, "sites": [["Na", "2a", 0.1082, 0, 0.3532], ["As", "2a", 0.3257, 0.8837, 0.906], ["Se", "2a", 0.1052, 0.5029, 0.336], ["Se", "2a", 0.2883, 0.3047, 0.9457], ["Se", "2a", 0.4788, 0.8711, 0.6485]], "relaxed_in": "r²SCAN+rVV10", "before_relaxation": {"source": "a calculated one from the Alexandria database", "space_group": "P2_1", "cell": {"a": 5.403, "b": 5.72, "c": 9.526, "beta": 90.94}, "sites": [["Na", "2a", 0.1229, 0, 0.3806], ["As", "2a", 0.3328, 0.8739, 0.906], ["Se", "2a", 0.0778, 0.5066, 0.3254], ["Se", "2a", 0.288, 0.295, 0.9552], ["Se", "2a", 0.4946, 0.884, 0.6634]]}}, "notes_on_the_results": {"notes": ["DFT reaches this structure both by itself and after a learned potential has taken the relaxation's first steps. No distortion of lower symmetry was looked for, except any that an order of spins or orbitals brings, so the crystal may be unstable against one.", "Through its 6 Se, Na shares edges with 2 Na, and corners with 4 Na (Na–Se–Na 125 to 174°) and 4 As. Through its 3 Se, As shares corners with 4 Na and 2 As (As–Se–As 101°).", "No moments survive from a start with parallel spins.", "The band gap is indirect, from a point near k = (0.43, 0.38, −0.33) to the zone-boundary point k = (0.5, 0, 0). The least direct gap lies at the zone-boundary point k = (0.5, 0, 0). Here k is in the reciprocal axes of the conventional cell.", "At its size, the gap in r²SCAN+rVV10 is typically 20 to 40% too narrow, by our tests, and can be under half the real one."], "on_the_method": {"known_error": "On compounds with a large volume per atom in our tests, it missed measured formation enthalpies by 0.06 eV per atom and volumes by 1.7% on average. Its competing phases and elements may have used any of our builds. Put on one zero, their energies agreed within 0.13 meV per atom in nine of ten, but about one magnetic run in fifty ended in another state."}}, "run_times": {"relaxation_and_ground_state": ["The learned potential PET-MAD, first guess at the structure, which DFT may not use (10 atoms): 12 s on 4 vCPUs (Intel Xeon).", "r²SCAN+rVV10 single point, 2 runs (10 atoms, 36 k-points, spin-polarised): 26 to 27 s each on 4 vCPUs (Intel Xeon).", "r²SCAN+rVV10 single point (10 atoms, 150 k-points): 7 s on 16 vCPUs (Intel Xeon).", "r²SCAN+rVV10 relaxation (10 atoms, 36 k-points, 11 steps): 19 s on 16 vCPUs (Intel Xeon).", "r²SCAN+rVV10 relaxation, 2 runs (10 atoms, 24 k-points): 10 s (2 steps) and 42 s (12 steps) on 4 vCPUs (Intel Xeon).", "r²SCAN+rVV10 single point with band energies (10 atoms, 36 k-points, bands at 66 k-points): 14 s on 16 vCPUs (Intel Xeon).", "r²SCAN+rVV10 single point with band energies, 3 runs (10 atoms, 36 k-points): from 20 s (bands at 17 k-points) to 27 s (bands at 31 k-points) on 4 vCPUs (Intel Xeon), summing to 68 s.", "Together these used 23 vCPU-minutes."]}}